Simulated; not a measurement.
{"material": "amorphous SiO₂/largely crystalline HfO₂ with an oxide layer of 75% Sc and 25% Sm", "family": "dipole layers between amorphous silica and largely crystalline hafnia", "design": {"dopant": "Sm", "codopant": "Sc", "share": 75}, "added_cations_1e14_per_cm2": {"Sc": 5.44, "Sm": 1.81}, "method": "Learned potentials made this structure. NEP89 quenched the two films, and PET-MAD relaxed them, and then, with every mass set to 25 u, melted the middle of the stack at 5000 K, held it at 3200 K for 4.5 ps, cooled it to 1400 K in 9 ps and then to 100 K, and relaxed it. r²SCAN in our DFT code at 500 eV (PAW, Γ point, dipole correction) then relaxed it for up to 12 steps, towards 0.12 eV/Å. Atoms tagged 0 stayed where the potentials put them, and those tagged 2 moved as one body. The undoped stacks' and crystalline oxides' values were calculated beforehand in our DFT code, with the same PAW files. A threshold shift is the vacuum step of a blank, which is the same stack with a layer of HfO₂, less this stack's. The learned potential is poor for open 4f shells, so it melted Y in place of Sm, and only the DFT relaxation tells the two apart. There Sm is trivalent, with its 4f electrons held in the core, so their levels are left out of the gap.", "check_against_measurements": "This method missed its check: for six elements, differences between mean shifts were 0.32 V off, where 0.25 was allowed and predicting no change gives 0.44. That supports a large change's direction, and not its size. The other quantities are unchecked. Measured with Sc alone, in other stacks: −0.05 V for a whole film of its oxide, with fixed charge taken out (Adachi et al., ECS Transactions 11(4), 157, 2007). No measured shift was compared for Sm.", "limits": "There is no silicon channel, gate metal or fixed charge, and the layer was put at the interface by hand. The potentials have no explicit long-range electrostatics. PET-MAD's energies favour large dipoles more than r²SCAN's do, so it probably exaggerates differences between layers. The slab's free faces can set its gap. The melt's height is fixed by an assumed volume for each oxide, which the added thickness mostly repeats.", "note": "This is one small glass. Its step scatters from glass to glass by 0.6 to 1.2 V, depending on the layer, so only the mean of many is a prediction. A state's shares are as our DFT code divides it among the atoms, and another division would give other shares.", "caution": "Some of these results are doubtful; see the notes after them.", "zero_of_the_shifts": "The blank only adds HfO₂ to HfO₂, which should shift nothing, yet its vacuum step lies 0.26 ± 0.05 V from that of the stack with no layer, for an unknown cause. So the zero of these shifts is unsure by about that much, and those from the blank were mostly more negative than the measured ones. This layer's mean shift is negative from the blank and positive from the stack with no layer, so the calculation doesn't show which way it moves a threshold.", "threshold_shift_of_all_cells_V": {"mean": -0.193, "standard_error": 0.064, "cells": 128, "mean_from_the_stack_with_no_layer": 0.072}, "r2SCAN": {"vacuum_step_hafnia_less_silica_eV": 0.103, "slab_gap_eV": 3.696, "highest_filled_state_shares": {"O": 0.96, "Si": 0.0, "Hf": 0.04, "Sc": 0.0, "Sm": 0.0}, "lowest_empty_state_shares": {"O": 0.48, "Si": 0.02, "Hf": 0.42, "Sc": 0.06, "Sm": 0.02}, "threshold_shift_V": -1.725, "largest_force_left_eV_per_angstrom": 0.075, "dopants": {"Sc": {"effective_coordination_number": 5.02, "oxygen_bond_angstrom": 2.085, "share_of_its_oxygens_on_Si": 0.38, "share_of_its_oxygens_on_Hf": 0.65}, "Sm": {"effective_coordination_number": 5.2, "oxygen_bond_angstrom": 2.322, "share_of_its_oxygens_on_Si": 0.6, "share_of_its_oxygens_on_Hf": 0.4}}, "Si_O_Si_bridges": 41, "oxygens_on_one_Si": 13, "O_O_bonds": 0}, "structure_from_the_learned_potentials": {"cell_angstrom": [10.5, 10.5, 28.0], "elements": "O Si O Si O O O Si Si Si Si O O O O O O O Si O O O O O O O O Si Si O O O Si Si Si Si O O O O O Si O Si Si O O Si O O O Si Si Si O O Si O O O O O O O O O O Si Si O O Si O O O O Hf O Hf O Hf O O O O O O O Hf O O O O Hf O Hf Hf Hf Hf Hf O O O O O O O O Hf Hf O O O O O O O O Hf Hf O O Hf O Hf O O Hf O Hf O Hf O O Hf O Hf O Hf Hf O Hf O O O O Sc O O O O Sm Sc O O Sc Sm O O Sc Sc Sc O O", "tags": "11100011011101111000110011011101001011001111000111100000000100000100000112211211111112122112122122112222121111211122211212222222211211212212112211111111111111111111", "positions_angstrom": [[4.154, 4.207, 14.078], [3.739, 2.529, 11.714], [7.136, 8.7, 12.616], [8.991, 2.382, 6.109], [5.299, 9.043, 7.008], [9.316, 6.219, 5.023], [3.516, 1.58, 12.926], [6.941, 2.352, 11.374], [4.609, 7.704, 7.591], [1.782, 4.822, 11.113], [6.126, 9.955, 12.721], [1.445, 0.235, 10.042], [9.418, 9.768, 7.37], [8.212, 3.39, 11.629], [6.876, 5.669, 9.366], [2.847, 3.846, 11.819], [4.319, 5.107, 9.382], [3.86, 3.095, 7.896], [1.38, 1.75, 6.468], [6.755, 5.609, 5.015], [0.266, 4.454, 11.687], [4.836, 7.592, 9.195], [10.026, 8.776, 5.022], [5.055, 3.831, 5.756], [6.802, 0.837, 11.976], [6.917, 2.27, 9.775], [8.08, 2.36, 7.463], [5.438, 6.189, 9.853], [9.166, 4.751, 11.328], [8.726, 5.994, 12.255], [10.437, 7.407, 7.22], [5.802, 10.38, 14.25], [5.292, 5.45, 5.689], [2.692, 6.386, 6.04], [2.663, 0.943, 9.2], [8.342, 5.941, 8.648], [5.465, 6.437, 11.458], [9.311, 5.22, 9.733], [0.071, 2.704, 6.381], [8.96, 0.892, 5.404], [1.892, 4.478, 9.51], [10.198, 10.146, 13.379], [2.134, 6.299, 11.744], [10.348, 10.365, 10.197], [9.948, 10.167, 5.872], [8.339, 5.241, 7.208], [8.464, 3.611, 5.19], [7.763, 1.361, 8.726], [9.133, 0.789, 9.506], [10.101, 10.253, 11.77], [4.618, 9.427, 12.216], [4.161, 2.634, 6.374], [5.199, 0.071, 7.523], [8.218, 5.172, 5.589], [0.951, 0.298, 5.87], [2.693, 2.35, 5.702], [10.4, 7.28, 5.59], [2.547, 5.174, 7.133], [3.906, 0.121, 8.501], [10.257, 8.842, 9.602], [8.208, 7.57, 8.489], [5.4, 6.366, 7.056], [3.919, 6.022, 5.006], [6.625, 0.3, 8.23], [1.715, 1.569, 8.031], [3.471, 1.889, 10.256], [4.995, 1.237, 6.397], [9.597, 8.398, 8.22], [3.162, 4.442, 8.461], [3.12, 7.67, 6.934], [1.366, 6.71, 5.188], [5.601, 3.684, 13.686], [5.452, 6.006, 19.318], [1.925, 9.724, 22.99], [1.926, 6.226, 22.994], [0.253, 6.376, 19.19], [4.224, 4.464, 18.807], [1.924, 2.724, 22.991], [6.71, 9.507, 17.584], [2.538, 7.557, 17.67], [4.704, 1.129, 18.639], [2.267, 4.588, 18.109], [0.401, 2.61, 19.321], [5.459, 7.975, 16.928], [2.708, 0.632, 18.354], [4.33, 4.476, 20.981], [7.565, 4.654, 17.234], [9.58, 4.482, 20.98], [3.076, 7.975, 22.566], [5.571, 9.907, 19.257], [10.178, 4.481, 17.319], [9.584, 7.974, 20.981], [2.393, 5.968, 15.554], [3.073, 0.975, 22.563], [6.851, 0.977, 21.177], [1.02, 6.097, 17.255], [0.49, 9.724, 21.461], [5.741, 6.226, 21.465], [3.789, 7.529, 15.819], [9.345, 7.906, 18.946], [9.577, 0.981, 20.978], [1.605, 4.476, 21.176], [9.616, 9.728, 22.929], [9.614, 2.729, 22.931], [8.117, 6.181, 19.227], [9.618, 6.226, 22.936], [5.934, 0.789, 17.052], [5.447, 3.068, 11.936], [1.731, 9.395, 17.689], [8.973, 4.35, 18.884], [6.855, 4.478, 21.175], [8.904, 2.794, 15.354], [8.3, 2.467, 18.808], [0.051, 8.187, 17.158], [4.326, 0.976, 20.98], [7.177, 6.226, 22.994], [4.367, 9.727, 22.938], [10.29, 6.208, 15.467], [6.53, 6.286, 17.688], [8.322, 0.977, 22.562], [8.313, 9.803, 18.902], [4.367, 6.224, 22.934], [8.326, 7.975, 22.565], [1.61, 7.976, 21.175], [3.073, 4.474, 22.565], [7.174, 2.728, 22.992], [6.857, 7.975, 21.177], [5.737, 2.727, 21.464], [7.176, 9.725, 22.991], [9.502, 0.948, 18.901], [1.069, 0.309, 13.998], [5.738, 9.725, 21.466], [3.778, 2.776, 17.501], [0.404, 9.638, 19.318], [0.488, 2.726, 21.462], [7.953, 7.753, 17.426], [8.324, 4.477, 22.564], [1.602, 0.975, 21.174], [1.732, 2.443, 17.779], [0.49, 6.227, 21.465], [5.411, 2.868, 19.368], [6.974, 6.74, 13.199], [4.332, 7.982, 20.984], [4.364, 2.726, 22.933], [10.114, 8.579, 13.882], [0.295, 0.902, 17.175], [0.008, 1.694, 15.243], [8.056, 9.908, 16.102], [6.73, 4.775, 13.556], [2.637, 8.102, 13.865], [7.78, 6.705, 15.012], [0.922, 6.783, 13.676], [8.753, 4.733, 15.657], [9.084, 0.597, 14.051], [4.738, 5.319, 16.946], [3.961, 7.481, 12.437], [3.342, 10.323, 14.014], [1.638, 2.867, 15.814], [5.036, 7.162, 14.108], [9.015, 8.147, 15.649], [3.362, 4.146, 15.821], [7.288, 1.087, 15.18], [6.094, 2.492, 14.57], [3.05, 9.461, 16.074]]}, "structure_after_r2SCAN": {"cell_angstrom": [10.5, 10.5, 28.0], "elements": "O Si O Si O O O Si Si Si Si O O O O O O O Si O O O O O O O O Si Si O O O Si Si Si Si O O O O O Si O Si Si O O Si O O O Si Si Si O O Si O O O O O O O O O O Si Si O O Si O O O O Hf O Hf O Hf O O O O O O O Hf O O O O Hf O Hf Hf Hf Hf Hf O O O O O O O O Hf Hf O O O O O O O O Hf Hf O O Hf O Hf O O Hf O Hf O Hf O O Hf O Hf O Hf Hf O Hf O O O O Sc O O O O Sm Sc O O Sc Sm O O Sc Sc Sc O O", "tags": "11100011011101111000110011011101001011001111000111100000000100000100000112211211111112122112122122112222121111211122211212222222211211212212112211111111111111111111", "positions_angstrom": [[4.171, 4.469, 13.911], [3.756, 2.626, 11.682], [7.116, 8.729, 12.488], [8.991, 2.382, 6.109], [5.299, 9.043, 7.008], [9.316, 6.219, 5.023], [3.505, 1.76, 12.939], [6.941, 2.415, 11.335], [4.609, 7.704, 7.591], [1.777, 4.875, 11.019], [6.114, 9.992, 12.603], [1.463, 0.235, 10.024], [9.418, 9.768, 7.37], [8.229, 3.433, 11.595], [6.872, 5.66, 9.351], [2.862, 3.939, 11.725], [4.309, 5.103, 9.377], [3.86, 3.095, 7.896], [1.38, 1.75, 6.468], [6.755, 5.609, 5.015], [0.28, 4.536, 11.676], [4.831, 7.584, 9.191], [10.026, 8.776, 5.022], [5.055, 3.831, 5.756], [6.79, 0.894, 11.894], [6.92, 2.325, 9.734], [8.08, 2.36, 7.463], [5.434, 6.176, 9.84], [9.169, 4.796, 11.32], [8.733, 6.039, 12.245], [10.437, 7.407, 7.22], [5.799, 10.421, 14.123], [5.292, 5.45, 5.689], [2.692, 6.386, 6.04], [2.679, 0.962, 9.203], [8.342, 5.941, 8.648], [5.449, 6.412, 11.436], [9.325, 5.245, 9.722], [0.071, 2.704, 6.381], [8.96, 0.892, 5.404], [1.851, 4.439, 9.442], [10.121, 10.237, 13.298], [2.134, 6.383, 11.501], [10.357, 10.392, 10.144], [9.948, 10.167, 5.872], [8.339, 5.241, 7.208], [8.464, 3.611, 5.19], [7.755, 1.373, 8.72], [9.142, 0.811, 9.454], [10.068, 10.314, 11.693], [4.616, 9.488, 12.061], [4.161, 2.634, 6.374], [5.199, 0.071, 7.523], [8.218, 5.172, 5.589], [0.951, 0.298, 5.87], [2.693, 2.35, 5.702], [10.4, 7.28, 5.59], [2.547, 5.174, 7.133], [3.906, 0.121, 8.501], [10.28, 8.852, 9.583], [8.208, 7.57, 8.489], [5.4, 6.366, 7.056], [3.919, 6.022, 5.006], [6.625, 0.3, 8.23], [1.715, 1.569, 8.031], [3.486, 1.911, 10.252], [4.995, 1.237, 6.397], [9.597, 8.398, 8.22], [3.162, 4.442, 8.461], [3.12, 7.67, 6.934], [1.366, 6.71, 5.188], [5.583, 3.793, 13.667], [5.332, 6.091, 19.106], [1.792, 9.822, 22.784], [1.793, 6.324, 22.788], [0.108, 6.435, 18.985], [4.093, 4.571, 18.618], [1.79, 2.821, 22.784], [6.595, 9.619, 17.441], [2.427, 7.547, 17.545], [4.565, 1.233, 18.438], [2.138, 4.652, 17.908], [0.278, 2.705, 19.12], [5.362, 8.078, 16.765], [2.584, 0.717, 18.124], [4.197, 4.574, 20.775], [7.411, 4.732, 17.035], [9.447, 4.58, 20.773], [2.943, 8.073, 22.36], [5.43, 10.011, 19.067], [10.036, 4.518, 17.11], [9.45, 8.072, 20.775], [2.224, 6.002, 15.364], [2.939, 1.072, 22.357], [6.718, 1.075, 20.971], [0.862, 6.128, 17.062], [0.357, 9.822, 21.255], [5.608, 6.324, 21.259], [3.707, 7.492, 15.729], [9.232, 8.009, 18.762], [9.444, 1.078, 20.772], [1.472, 4.574, 20.97], [9.483, 9.826, 22.723], [9.481, 2.826, 22.724], [7.991, 6.272, 19.017], [9.485, 6.324, 22.73], [5.794, 0.872, 16.87], [5.472, 3.164, 11.892], [1.66, 9.393, 17.558], [8.849, 4.432, 18.686], [6.722, 4.575, 20.969], [8.721, 2.86, 15.171], [8.172, 2.553, 18.594], [-0.033, 8.271, 16.977], [4.193, 1.073, 20.774], [7.044, 6.323, 22.787], [4.234, 9.825, 22.732], [10.093, 6.286, 15.319], [6.443, 6.393, 17.5], [8.189, 1.074, 22.356], [8.19, 9.899, 18.767], [4.234, 6.321, 22.728], [8.193, 8.073, 22.358], [1.477, 8.073, 20.968], [2.94, 4.571, 22.358], [7.041, 2.826, 22.785], [6.724, 8.072, 20.97], [5.604, 2.825, 21.258], [7.043, 9.822, 22.785], [9.375, 1.044, 18.695], [0.979, 0.407, 13.914], [5.605, 9.823, 21.259], [3.661, 2.88, 17.279], [0.286, 9.728, 19.114], [0.354, 2.824, 21.255], [7.84, 7.888, 17.271], [8.191, 4.574, 22.358], [1.468, 1.073, 20.968], [1.601, 2.531, 17.577], [0.356, 6.325, 21.259], [5.268, 2.975, 19.158], [6.859, 6.811, 13.141], [4.199, 8.079, 20.777], [4.231, 2.823, 22.727], [10.011, 8.682, 13.785], [0.145, 1.059, 16.977], [-0.108, 1.826, 15.076], [8.006, 10.074, 16.013], [6.83, 4.783, 13.633], [2.554, 8.142, 13.66], [7.602, 6.862, 14.944], [0.753, 6.795, 13.479], [8.543, 4.808, 15.427], [8.981, 0.693, 13.898], [4.559, 5.503, 16.722], [3.871, 7.55, 12.289], [3.318, 10.37, 13.936], [1.528, 2.977, 15.604], [4.964, 7.244, 13.969], [8.907, 8.28, 15.528], [3.261, 4.206, 15.617], [7.21, 1.206, 15.07], [5.85, 2.557, 14.58], [2.96, 9.429, 15.969]]}, "notes_on_the_results": {"known_limit": "Where our DFT code holds a lanthanide's 4f shell in the core, it uses pslibrary's PAW files with an added f projector. That projector was set by agreement with VASP, so a repeat in VASP isn't wholly independent. "}, "run_times": ["melt and quench of 2 cells with the learned potential PET-MAD, 64 runs (164 atoms): 2,531 to 5,647 s each on 4 vCPUs (AMD EPYC, Intel Xeon).", "r²SCAN relaxation in our DFT code, 128 runs (164 atoms): 131 to 772 s each on 16 vCPUs (AMD EPYC, Intel Xeon).", "HSE06 single point in our DFT code, 4 runs (164 atoms): 539 to 1,003 s each on 16 vCPUs (AMD EPYC, Intel Xeon)."]}